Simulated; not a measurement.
{"formula": "GdIn3", "space_group": "Pm-3m", "property": "relaxed structure and ground state", "method": {"name": "PBE", "program": "VASP 6.6.1", "in_general": "The crystal is relaxed with density functional theory in VASP, a plane-wave PAW code, using PBE, a GGA functional, with spin. DFT starts from a learned potential's guess (PET-MAD or PET-OMat) where that lies near the starting structure, and from the starting structure too where the guess goes far. A few collinear magnetic orders are tried wherever a moment survives, and the relaxation keeps the starting symmetry unless such an order lowers it. All this is at 0 K, for perfectly ordered crystals, without zero-point energy, spin–orbit coupling, a Hubbard U or long-range dispersion forces. VASP gives the energies, forces and stresses, and our own optimiser moves the atoms and the cell, with the stress corrected for the finite cutoff."}, "values": {"volume_Å3_per_atom": 25.6, "density_g_per_cm3": 8.14, "formation_energy_eV_per_atom": -0.441, "band_gap_eV": 0.0, "magnetic_order": "antiferromagnetic", "net_spin_moment_μB_per_formula_unit": 0.0, "largest_atomic_spin_moment_μB": 7.01}, "structure": {"cell": {"a": 4.678}, "sites": [["Gd", "1a", 0, 0, 0], ["In", "3c", 0, 0.5, 0.5]], "relaxed_in": "PBE", "starting_structure": "a calculated one from the Materials Project", "before_relaxation": {"space_group": "Pm-3m", "cell": {"a": 4.639}, "sites": [["Gd", "1a", 0, 0, 0], ["In", "3c", 0, 0.5, 0.5]]}}, "notes_on_the_results": {"notes": ["Relaxed GdIn₃: space group Pm-3m, 4 atoms in the primitive cell, 25.60 Å³ per atom, 8.14 g/cm³", "Neighbours: Gd has 12 In at 3.31 Å [cuboctahedron]. In has 4 Gd at 3.31 Å and 8 In at 3.31 Å [cuboctahedron].", "Formation energy: −0.441 eV per atom, from hcp Gd (space group P6_3/mmc, antiferromagnetic in PBE, unlike the real metal) and tetragonal In (space group I4/mmm).", "Magnetism: antiferromagnetic, with no net moment. Spins are opposed in 1/3 of the Gd–Gd pairs at 4.68 Å and in 2/3 at 6.62 Å. The spins form alternating (100) layers, 4.7 Å apart. The moments within atomic spheres, whose radii are about 0.4 of each atom's shortest bond and so grow with it, are Gd ±7.01 μB.", "This is the lowest state found from four collinear starts. On the structure relaxed from parallel spins, rougher runs with fewer k-points give the states these energies in meV per Gd, by the share of Gd–Gd pairs that are opposed: this order (1/3 at 4.68 Å), −15.4; 2/3 at 4.68 Å, −14.7; parallel, 0; all at 4.68 Å, +1.7. With the full k-points, and relaxed only where that promised a gain, this state lies 14.3 meV per Gd below parallel spins. Relaxing this order promised next to no gain, so its structure is the one to which the parallel start relaxed.", "Band gap (PBE): none, so it is a metal. The density of states at the Fermi level, averaged over about 0.1 eV, is 0.60 per eV per atom."]}, "run_times": {"this_calculation": ["VASP, PBE single point, 6 runs (spin-polarised): from 27 s (4 atoms, 54 k-points, light settings) to 6.5 min (8 atoms, 512 k-points) on 16 vCPUs, summing to 13 min.", "The learned potential PET-OMat, finite-difference Hessian to precondition DFT's relaxation, 2 runs (4 atoms): 8 to 9 s each on 4 vCPUs (AMD EPYC).", "VASP, PBE relaxation, 2 runs (4 atoms, spin-polarised, 2 steps): 82 s (256 k-points) and 98 s (1,024 k-points) on 16 vCPUs.", "VASP, PBE single point with band energies (8 atoms, 512 k-points, bands at 65 k-points, spin-polarised): 32 min on 16 vCPUs (AMD EPYC).", "Together these used 13 vCPU-hours."]}}